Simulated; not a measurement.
{"formula": "NbNiCuIn", "space_group": "F-43m", "property": "orbital make-up of the electronic states", "method": {"name": "r²SCAN, with Löwdin's projections of the states", "program": "our DFT code", "known_error": "In our tests on 61 crystals, our DFT code and VASP agreed within 0.05 eV on a centre and 1 point on a share nine times in ten, but another choice of orbitals often changes a share by 10 to 60% of itself, and typically moves a centre by 0.1 eV, or by 0.3 for an early metal's d and 0.7 for a metal's p."}, "notes": ["Our DFT code projects the states on free atoms' orbitals, made orthogonal by Löwdin's method, and our own script averages over energy, so counts and shares are approximate.", "A shell's centre is the mean energy of the middle 80% of its filled states, over all its element's atoms, and its marks are the means around their 10% and 90% points. Its count includes its share of the bonds, so a formally empty shell has one too.", "Energies are from the Fermi level, and states are counted down to −12 eV, or −17 for Nb 4d, In 5s and In 5p. A shell may have gaps between its marks, so its centre is a mean and needn't be a level. Weight in a distant band can pull a mark far out, and the centre too.", "Densities of states are of both spins, and are converged to about 5%, except beside narrow peaks and in dips. Those at the Fermi level are averaged over about 0.1 eV, so beside a steep edge they take in its tail.", "The rest of the states lies in shells that aren't named, such as most elements' outer s, or in no orbital, as between the atoms. Most metals' empty p shells aren't projected on, so their neighbours' counts and shares take in part of that weight.", "These states are calculated without spin–orbit coupling, which would split In 5p."], "values": {"filled_shells": {"Nb 4d": {"electrons_per_atom": 4.5, "centre_eV": -2.92, "lower_mark_eV": -5.8, "upper_mark_eV": -0.7}, "Ni 3d": {"electrons_per_atom": 8.8, "centre_eV": -2.35, "lower_mark_eV": -3.6, "upper_mark_eV": -1.2}, "Cu 3d": {"electrons_per_atom": 9.7, "centre_eV": -3.92, "lower_mark_eV": -4.7, "upper_mark_eV": -2.5}, "In 5s": {"electrons_per_atom": 1.1, "centre_eV": -7.43, "lower_mark_eV": -9.1, "upper_mark_eV": -3.7}, "In 5p": {"electrons_per_atom": 2.7, "centre_eV": -3.83, "lower_mark_eV": -6.4, "upper_mark_eV": -1.2}}, "states_at_the_fermi_level_per_eV_per_atom": 0.54, "mean_states_per_eV_per_atom_in_ranges_from_the_fermi_level": {"−1.5 to 0 eV": 0.57, "−0.3 to 0 eV": 0.4, "0 to 0.3 eV": 0.59, "0 to 1.5 eV": 0.81}, "shares_at_the_fermi_level_percent": {"Nb 4d": 52, "Ni 3d": 29, "In 5p": 9, "Cu 3d": 3, "the rest": 6}, "states_at_the_fermi_level_per_eV_per_atom_of_its_element": {"Nb 4d": 1.12, "Ni 3d": 0.63, "Cu 3d": 0.074, "In 5s": 0.011, "In 5p": 0.19}}, "structure": {"cell": {"a": 6.195}, "sites": [["Nb", "4a", 0, 0, 0], ["Ni", "4c", 0.25, 0.25, 0.25], ["Cu", "4d", 0.75, 0.75, 0.75], ["In", "4b", 0.5, 0.5, 0.5]], "relaxed_in": "r²SCAN", "starting_structure": "a calculated one from the Open Quantum Materials Database"}, "ground_state": {"method": "r²SCAN", "program": "our DFT code", "energy_above_hull_meV_per_atom": 92, "magnetic_order": "none"}, "notes_on_the_results": {"notes": ["Within 1.5 eV of the Fermi level the density of states, per eV and atom and averaged over about 0.1 eV, is highest (1.91) at +0.60 eV. It stays above half of that from +0.43 to +0.93 eV. Within 1.5 eV of the Fermi level it is lowest (0.20) at −0.60 eV."]}, "run_times": {"this_property": ["Our DFT code, r²SCAN single point with density of states (4 atoms, 10×10×10 k-mesh, 18×18×18 k-mesh for the density of states): 29 s on 4 vCPUs (Intel Xeon)."]}}